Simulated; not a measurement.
{"formula": "C20H14Cl6Hg3N4", "space_group": "P-1", "property": "refractive index and optical absorption", "method": {"name": "r²SCAN+rVV10 by independent particles, moved to HSE06's gap, without excitons, local fields, phonons or spin–orbit coupling", "program": "dft", "known_error": "In our tests on 54 crystals with direct gaps over 1.2 eV, it missed the refractive index measured below the gap by 3% on average, while Abbe numbers were about a quarter too high, and absorption near the edge was often only half the measured."}, "notes": ["Local fields would lower the index and the absorption most for light polarised perpendicular to its chains. If p, d or f levels of Hg form a band edge, spin–orbit coupling mixes them, which can brighten a weak or forbidden transition, though not one that parity forbids, and can shrink the spread between polarisations.", "The onsets share the error of HSE06's gap. In our tests on 150 semiconductors to which it gave 1 to 4 eV, HSE06 missed the measured gap by 0.3 eV on average, and was up to about 1 eV too narrow in ionic ones.", "Coordinates of k are in the reciprocal axes of the conventional cell.", "The remaining notes are on the crystal's structure and ground state.", "The gap in r²SCAN+rVV10 is typically 20 to 30% too narrow, by our tests."], "values": {"refractive_index_at_long_wavelengths": 1.99, "electronic_permittivity": 3.96, "refractive_index_at_589_nm": 2.16, "refractive_index_at_589_nm_by_polarisation": {"at 22° from a": 1.79, "at 24° from b": 2.04, "at 21° from c": 2.57}, "birefringence_at_long_wavelengths": 0.517, "birefringence_at_589_nm": 0.787, "abbe_number": null, "onset_of_direct_absorption_at_1_per_μm_eV": 2.69, "onset_above_band_gap_eV": 0.17, "onset_of_direct_absorption_at_10_per_μm_eV": 2.77, "direct_absorption_at_589_nm_per_μm": 0, "efficiency_of_an_ideal_solar_cell_0.5_μm_thick_by_direct_absorption_percent": 8.3}, "structure": {"cell": {"a": 7.413, "b": 8.23, "c": 10.598, "alpha": 97.63, "beta": 98.84, "gamma": 98.98}, "sites": [["Hg", "1a", 0, 0, 0], ["Hg", "2i", 0.36, 0.7739, 0.8744], ["C", "2i", 0.1381, 0.6106, 0.3119], ["C", "2i", 0.1503, 0.7403, 0.4161], ["C", "2i", 0.1893, 0.462, 0.334], ["C", "2i", 0.2123, 0.7203, 0.5409], ["C", "2i", 0.2543, 0.4372, 0.4609], ["C", "2i", 0.2663, 0.569, 0.5663], ["C", "2i", 0.3083, 0.2874, 0.4896], ["C", "2i", 0.3705, 0.2727, 0.6154], ["C", "2i", 0.3802, 0.4093, 0.7138], ["C", "2i", 0.4491, 0.3933, 0.8472], ["N", "2i", 0.329, 0.5513, 0.6895], ["N", "2i", 0.471, 0.5168, 0.9395], ["H", "2i", 0.0876, 0.6289, 0.2142], ["H", "2i", 0.1081, 0.856, 0.396], ["H", "2i", 0.179, 0.3614, 0.2545], ["H", "2i", 0.2193, 0.8189, 0.6214], ["H", "2i", 0.3011, 0.1864, 0.4108], ["H", "2i", 0.4147, 0.1604, 0.6418], ["H", "2i", 0.4809, 0.2727, 0.8657], ["Cl", "2i", 0.0931, 0.6779, 0.9651], ["Cl", "2i", 0.1194, 0.0487, 0.8094], ["Cl", "2i", 0.387, 0.038, 0.1702]], "relaxed_in": "r²SCAN+rVV10", "starting_structure": "a measured one from the Crystallography Open Database"}, "ground_state": {"method": "r²SCAN+rVV10", "program": "dft", "energy_above_hull_meV_per_atom": 275, "magnetic_order": "none"}, "notes_on_the_results": {"notes": ["Every transition is moved up by 0.70 eV, which makes the least direct gap 2.69 eV, as in HSE06. The band gap in HSE06 is 2.52 eV, and without phonons nothing is absorbed between the two.", "The transition across r²SCAN+rVV10's least direct gap, at the zone-boundary point k = (0.5, −0.5, 0), is weak: its Kane energy 2|p|²/m is 0.27 eV, as a mean over polarisations. The first transition at that point whose mean Kane energy is 1 eV or more lies 0.27 eV higher. But absorption is strong just above that gap, so the transition across the least direct gap doesn't describe the edge.", "Some polarisation reaches 1 per μm at 2.69 eV, and each has done so by 3.20 eV. But they don't all reach it at once until 3.68 eV.", "Up to 10 eV, the mean ε₂, smoothed by 0.1 eV, has 5 peaks, of which the lowest in energy and the most prominent are 4.4 at 3.3 eV, 3.5 at 5.1 eV, 3.2 at 6.9 eV and 2.6 at 8.5 eV.", "The mean index rises by 0.2578 from 656 to 486 nm, for an Abbe number of 4.5, which doesn't count, since the crystal absorbs at or near those wavelengths.", "Sunlight (AM1.5G) offers 5.9 mA/cm² above the band gap of 2.52 eV, of which a film 500 nm thick on a mirror, with no reflection at its front, absorbs 4.1 by direct transitions. With only the radiative loss of a perfect absorber with that gap, a film's efficiency would be 8.3%."]}, "run_times": {"this_property": ["HSE06 single point with band energies (47 atoms, 18 k-points, bands at 6 k-points): 56 s on 32 vCPUs (Intel Xeon).", "r²SCAN+rVV10 single point with independent-particle optics (47 atoms, 30 k-points, 243 bands, k·p interpolation between the k-points): 66 s on 16 vCPUs (Intel Xeon).", "r²SCAN+rVV10 single point with independent-particle optics (47 atoms, 30 k-points, 1 k-point for the optics, 66 empty bands): 38 s on 16 vCPUs (Intel Xeon).", "Together these used 58 vCPU-minutes."]}}